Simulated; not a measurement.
{"formula": "La4PtIn", "space_group": "F-43m", "property": "magnetic ground state among collinear orders", "method": {"name": "r²SCAN", "program": "dft", "known_error": "On metals with no moment on V to Ni or in an f shell in our tests, it told rightly whether a magnet has a net moment or is an antiferromagnet in 4 of 7, gave moments to 7 of 18 that have no magnetic order, and made weak magnets' moments several times too large. Its competing phases and elements may have used any of our builds. Put on one zero, their energies agreed within 0.13 meV per atom in nine of ten, but about one magnetic run in fifty ended in another state."}, "notes": ["The moments are spins alone, and a site's is that within a sphere whose radius is about 0.4 of its atom's shortest bond.", "A label such as La1 counts that element's sites, in the structure's order.", "The values with spin–orbit coupling rest on a further run, with no atom moved and the spins started along c. All the others leave it out.", "The polarisation is averaged over about 0.1 eV."], "caution": "Some of these results are doubtful; see the notes after them.", "structure": {"cell": {"a": 14.437}, "sites": [["La", "16e", 0.0995, 0.0995, 0.0995], ["La", "24f", 0.3139, 0, 0], ["La", "24g", 0.5538, 0.25, 0.25], ["Pt", "16e", 0.8921, 0.8921, 0.8921], ["In", "16e", 0.3293, 0.3293, 0.3293]], "relaxed_in": "r²SCAN", "starting_structure": "a calculated one from the Alexandria database"}, "values": {"magnetic_order": "ferromagnetic", "kind_of_order_is_decided_in_this_method": true, "net_moment_μB_per_formula_unit": 0.97, "magnetisation_T": 0.06, "site_moments_μB": {"La1": 0.04, "La2": 0.27, "La3": 0.03}, "spin_polarisation_at_fermi_level_percent": 23, "with_spin_orbit": {"sizes_of_spin_moments_μB": {"La": {"from": 0.03, "to": 0.26}}, "net_spin_moment_μB_per_formula_unit": 0.88}, "without_it_on_the_same_k_points": {"sizes_of_spin_moments_μB": {"La": {"from": 0.03, "to": 0.26}}, "net_spin_moment_μB_per_formula_unit": 0.89}, "list_of_orders": [{"order": "parallel spins", "energy_meV_per_magnetic_atom": 0}, {"order": "spins opposed in half of the La2–La2 pairs at 6.41 Å", "energy_meV_per_magnetic_atom": 1.9}, {"order": "spins opposed in 2/3 of the La2–La2 pairs at 6.41 Å", "energy_meV_per_magnetic_atom": 7.2}, {"order": "no moments", "energy_meV_per_magnetic_atom": 11.3}]}, "ground_state": {"method": "r²SCAN", "program": "dft", "energy_above_hull_meV_per_atom": 13}, "notes_on_the_results": {"notes": ["By their coarse meshes of k-points, the list's energies can be several meV off.", "DFT often gives a metal weak moments that the real one lacks, so this one's may not be real.", "This is the lowest state found from 11 collinear starts. The list's distances and energies, per magnetic atom, are from rougher runs with fewer k-points, on the structure relaxed from parallel spins. With the full k-points, and relaxed only where that promised a gain, the best other state lies 5.1 meV per magnetic atom higher. The atoms that count as magnetic here are 3/8 of the La."]}}